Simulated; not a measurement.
{"step": "N2* → 2 N*", "face": "Pt(111)", "about": "Part of a network of reactions for the thermal atomic layer deposition of Pt on itself. The slab was cut from the crystal at rev-vdW-DF2's lattice (a = 3.954 Å), and is 6.8 Å thick, with its lowest 50% of atoms held. In rev-vdW-DF2's tests of this slab with Cl, CO and an adatom, a finer k-mesh than the energies' moved an energy of adsorption by up to 0.02 eV (1.5%), a wider cell (where the site was the same) by 0.03 eV (1.7%), and more held layers by 0.04 eV (2.7%), where the percentages are of those energies' mean size.", "method": "Plane-wave PAW DFT in our DFT code. rev-vdW-DF2 made the structures and vibrations, from starts that learned potentials proposed, and r²SCAN+rVV10, optB88-vdW and RPBE are single points on those structures. optB88-vdW is close kin to rev-vdW-DF2, so their agreement shows little, and RPBE has no dispersion, so it binds large fragments too weakly. A star marks what is adsorbed. Each fragment is alone in its cell on a clean face, where a film that grows is crowded and rough. Energies are electronic, with no zero-point energy unless they say so. The slab is Pt76, with its lowest 38 atoms held, in a cell of 1.29 nm² by 22.5 Å, with a dipole correction. Its k-mesh is 2×2 shifted for structures and 3×3 shifted for energies, which are extrapolated from a Gaussian smearing of 0.2 eV. Each energy had a search for lower electronic states. rev-vdW-DF2's also tested for a magnet, and the other methods have spin only where it found one. Wavenumbers are with the slab held still, so by the reduced mass the stretch of a bond to one of its atoms is too low, by up to about half where that atom is much the lighter. Reactants and products are each at their lowest found, and apart, from runs that aren't among those timed here. Free molecules and solids were relaxed in rev-vdW-DF2 too, in cells and meshes of their own, and each method has one cutoff for them and the slab. Atoms count as bonded within 1.22 times the sum of their covalent radii plus 0.1 Å, and hollows of different stacking aren't told apart.", "search": "The learned potential PET-MAD began 18 scans and 40 guesses with the bonds half made, and refined the lowest, which it also tried at 24 other places. Another learned potential climbed from 32 copies of the lowest tops. DFT tried 4 of the lowest paths, and a lower one may exist. Moves between sites and conformers are taken to be faster than the step. One calculator jumped between all these structures, which is the likely cause of any warning on its trajectory's energy.", "known_errors": ["Against 15 barriers of small molecules on Ru, Rh, Ir and NiAl, derived from measurements (three are those of functionals that match molecular beams, one of them RPBE), the mean absolute error was 0.41 eV (46% of the mean size) in rev-vdW-DF2, 0.50 (55%) in r²SCAN+rVV10, 0.35 (39%) in optB88-vdW and 0.16 (18%) in RPBE. On average rev-vdW-DF2 put the 7 from the gas 0.56 eV (77%) too low, the 5 splittings on the surface 0.29 eV (31%) too low and the 3 recombinations 0.28 eV (22%) too high. In rev-vdW-DF2, 29 differences between them of over 0.2 eV (0.87 on average) were 58% off, and 86% had the right sign. So rev-vdW-DF2 missed our pass mark (0.2 eV and 25%, with differences under 50% off and 85% right in sign). RPBE met it. Trends between faces are barely tested. No measured case had a halogen, a precursor or a large ligand, or was on Mo or a silicide.", "A random 162 steps were searched again on PET-MAD alone, about three times as hard and from another seed. In rev-vdW-DF2 its top was over 0.1 eV lower (about 14% of a typical barrier) in 24, and that much higher in 11. Only 10 of the lower ones were converged saddles that lead to the products, and those were at most 0.5 eV lower.", "As a test of the program alone, VASP made r²SCAN+rVV10 single points on the same structures for 1099 steps of smaller fragments without spin. Its barriers differed from our DFT code's by a mean 0.004 eV (0.6% of their mean size), and by at most 0.03."], "outcome": "The top is a saddle that was converged on DFT's forces, with a negative curvature along its mode. DFT relaxations from its two sides gave the structures before and after it. Those could stop at 0.05 eV/Å, so either may be a shelf and no true minimum.", "top_above_the_reactants_eV": {"rev-vdW-DF2": 3.1, "r²SCAN+rVV10": 3.14, "optB88-vdW": 3.22, "RPBE": 3.49, "range": "0.39 eV, 12% of their mean size (0.12 eV without RPBE)"}, "top_above_the_free_molecule_eV": {"rev-vdW-DF2": 2.79, "r²SCAN+rVV10": 2.68, "optB88-vdW": 2.94, "RPBE": 3.64, "range": "0.96 eV, 32% of their mean size (0.26 eV without RPBE)", "signs": "agree"}, "reaction_energy_eV": {"rev-vdW-DF2": 0.62, "r²SCAN+rVV10": 0.38, "optB88-vdW": 0.78, "RPBE": 1.13, "range": "0.75 eV, 103% of their mean size (0.40 eV without RPBE)", "signs": "agree"}, "rates": {"about": "By transition-state theory, at kT/h over the highest in free energy of the top and the two sides, with no tunnelling, diffusion or count of equivalent paths. Where two fragments meet, a constant is per site, and is to be multiplied by both coverages. The adsorbate's atoms vibrate harmonically on a rigid slab, with imaginary modes and those under 50 cm⁻¹ raised to that, which understates the entropy of what is loosely bound.", "°C": [200, 300, 400], "forward": {"rev-vdW-DF2_zero_point_change_to_the_top_eV": -0.07, "rev-vdW-DF2_prefactor_over_the_top_at_300_°C_per_s": "4.1e+11", "log10_rate_constant_per_s": {"rev-vdW-DF2": [-20.6, -15.0, -11.1], "r²SCAN+rVV10": [-21.0, -15.3, -11.3], "optB88-vdW": [-21.9, -16.0, -11.9], "RPBE": [-24.8, -18.4, -14.0], "range": [4.2, 3.4, 2.9], "range_without_RPBE": [1.3, 1.0, 0.8]}}, "backward": {"rev-vdW-DF2_zero_point_change_to_the_top_eV": -0.05, "rev-vdW-DF2_prefactor_over_the_top_at_300_°C_per_s": "1.6e+13", "log10_rate_constant_per_s": {"rev-vdW-DF2": [-12.7, -8.1, -4.9], "r²SCAN+rVV10": [-15.7, -10.6, -7.0], "optB88-vdW": [-12.2, -7.7, -4.6], "RPBE": [-11.5, -7.1, -4.0], "range": [4.2, 3.5, 3.0], "range_without_RPBE": [3.5, 2.9, 2.4]}}, "from_the_gas": {"about": "Of an ideal gas that is trapped at every collision, and then either leaves or takes this step, on 15 sites a nm².", "collisions_per_site_and_s_at_10_Pa": [15000.0, 14000.0, 13000.0], "log10_chance_per_collision": {"rev-vdW-DF2": [-33.1, -27.9, -24.2], "r²SCAN+rVV10": [-31.9, -26.9, -23.4], "optB88-vdW": [-34.7, -29.2, -25.3], "RPBE": [-42.2, -35.4, -30.6], "range": [10.3, 8.5, 7.2], "range_without_RPBE": [2.8, 2.3, 1.9]}}}, "in_rev-vdW-DF2": {"apart": {"N2*": "N to 1 Pt", "N*": "N to 3 Pt"}, "along_the_path": {"before": {"eV_against_the_top_on_the_structures_mesh": -2.73, "parting_N1–N2_Å": 1.15, "bonded": "N to 1 Pt (×2)"}, "top": {"eV_against_the_top_on_the_structures_mesh": 0.0, "parting_N1–N2_Å": 1.85, "bonded": "N to 2 Pt; N to 3 Pt"}, "after": {"eV_against_the_top_on_the_structures_mesh": -2.09, "parting_N1–N2_Å": 3.09, "bonded": "N to 3 Pt (×2)"}}, "at_the_top": {"bonds_to_the_slab_Å": {"N1–Pt(s)": [1.92, 1.99], "N2–Pt(s)": [1.93, 2.09, 2.12]}, "bader_charge_e": -0.9, "bader_charges_e": {"N1": -0.38, "N2": -0.52}, "work_function_eV": {"clean": 5.95, "with_it": 6.01}, "d_band_centre_of_the_bonded_atoms_when_clean_eV": -2.18, "largest_move_of_a_slab_atom_Å": 0.27, "wavenumbers_cm-1": "504i 258 284 437 515 546", "structure_Å": "N1 0.00 0.00 1.46; N2 1.73 -0.56 1.08; Pt(s) -1.20 -0.85 0.23; Pt(s) 0.89 1.11 0.08; Pt(s) 1.30 -2.10 0.00; Pt(s) 3.57 -0.23 0.14"}}, "notes": ["In RPBE the reactant lies above the free molecule at this structure, so that method's rates here mean little.", "No barrier was sought between the gas and its adsorbed state."], "run_times": ["a search for a fragment's poses with the learned potential PET-MAD (78 atoms): 252 s on 16 vCPUs (Intel Xeon).", "a search for a step's saddles with the learned potential PET-MAD (78 atoms): 891 s on 16 vCPUs (AMD EPYC).", "rev-vdW-DF2 search for a saddle and its ends in our DFT code, with the learned potential PET-MAD choosing the steps, 2 runs (78 atoms): 774 to 1,345 s each on 16 vCPUs (AMD EPYC).", "rev-vdW-DF2 relaxation of a slab in our DFT code (76 atoms): 85 s on 16 vCPUs (Intel Xeon).", "rev-vdW-DF2 single point on a slab in our DFT code, with a search for lower electronic states, 3 runs (76 to 78 atoms): 46 to 642 s each on 16 vCPUs (AMD EPYC, Intel Xeon).", "r²SCAN+rVV10 single point on a slab in our DFT code, with a search for lower electronic states, 2 runs (76 to 78 atoms): 208 to 409 s each on 16 vCPUs (AMD EPYC, Intel Xeon).", "optB88-vdW single point on a slab in our DFT code, with a search for lower electronic states, 2 runs (76 to 78 atoms): 71 to 214 s each on 16 vCPUs (AMD EPYC, Intel Xeon).", "RPBE single point on a slab in our DFT code, with a search for lower electronic states, 2 runs (76 to 78 atoms): 64 to 78 s each on 16 vCPUs (AMD EPYC).", "searches for saddles and their ends with a learned potential, and not DFT (78 atoms): 15 s on one shared H100.", "rev-vdW-DF2 force constants of an adsorbate by finite differences in our DFT code (78 atoms): 398 s on 16 vCPUs (Intel Xeon)."]}